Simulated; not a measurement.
{"film": "amorphous Ga–Zn oxide (Ga:Zn = 5:1)", "defect": "an oxygen vacancy", "method": "Plane-wave PAW DFT in VASP 6.6.1, with the potentials In_d, Ga_d_GW, Zn, O and H, at 450 eV, in a periodic amorphous cell of about 72 metal atoms, made self-consistent at the one k-point (¼, ¼, ¼). Each run begins with a rough one in PBEsol, which in a charged cell gives a BRMIX warning, as it starts from neutral atoms. Every run is a single point at a structure that r²SCAN relaxed in our DFT code, in a cell that a learned potential had quenched. A defect's structure is a minimum from a search about one site. It needn't be the lowest there, nor its charge the stable one. The cell has one defect for about 100 O, and a uniform background cancels any charge. Its O are matched to the perfect film's by the least movement, which also names any vacant site, and a distance from the defect is from the nearest of that site and its H. The O K edge is the absorption of X-rays by one O's 1s electron, in the dipole approximation, as the mean of three polarisations. The cell is made self-consistent, without spin, with a whole 1s electron or half of one taken from that O and from the cell, in the meta-GGA r²SCAN or LAK. With that density held, the empty levels are found at four special k-points. A line's energy is its level, plus the cost in total energy of the whole hole in the same functional, plus one constant for each method, which puts crystalline ZnO's highest peak at 537.6 eV, the median of seven published spectra, which span 1.1 eV. Lines are Gaussians, 1 eV wide at half height, and there are no vibrations or excitations of a second electron. Everything is for 528 to 548 eV. The edge is where the cross-section first reaches 0.25 Mb, the mean energy is weighted by it, and a peak is a maximum that stands out by 3% of the highest. An initial-state shift is the depth of r²SCAN's 1s level with no hole, less the mean in the perfect cell. For that, the levels of the half of the atoms that lie furthest from the defect are aligned with the perfect cell's. The O is the hydroxyl's, or at a vacancy the one within 4 Å whose level the vacancy changes most, up or down. It's compared with the O at the same site of the perfect film. A film's spectrum would be the mean over all its O. In, Ga and Zn count as bonded to O within 2.65, 2.35 and 2.5 Å, and to H within 2.45, 2.2 and 2.25, and H to O within 1.3.", "film's_making": "The film is modelled by 8 cubic, periodic and stoichiometric cells of 174 atoms, with no surface and no hydrogen of their own. A learned potential cooled each from a melt, at 10 K/ps from 1,900 to 700 K, at no pressure. r²SCAN relaxed the cells to zero pressure, though a cube keeps a shear stress of about 1 GPa, and aged them: it put a vacancy (neutral, and +2) or a proton at each O, or a hydride beside each metal atom, relaxed, undid that and relaxed again, and kept any form that was over 0.04 eV lower with no O–O or metal–metal bond. A wider search can still find lower ones. A sputtered or ALD film isn't made so, and its structure may differ.", "known_errors": "At three sites in r²SCAN with a whole hole, a 3×3×3 mesh in place of the four k-points changed the cross-section by 1% on average, and moved the edge and peaks by at most 0.1 eV, though a faint peak can come or go. No larger cell was tried, and no second code has repeated a spectrum.", "lab_check": "Six measured peaks of crystalline β-Ga₂O₃, In₂O₃ and Mg(OH)₂ were compared with our nearest ones. On the scale that we had fixed beforehand, from the highest peaks of ZnO and MgO, r²SCAN's with a whole hole were 1.0 eV off on average, or 30% of the peaks' spacing, which misses our bar of 15%. That matched different peaks of MgO, so after seeing the spectra we set the scale here on ZnO alone. On it the miss is 0.5 eV (15%) with a whole hole in either functional, which is no fresh test. Half a hole does as well on the oxides, but gives no separate first peak in the hydroxide. The heights weren't checked, and we found no measured spectrum of a film like these or of a defect.", "series": "O K edges: oxygen vacancies in amorphous Ga–Zn oxide (Ga:Zn = 5:1)", "cell": {"name": "cell 4, site 169", "atoms_with_no_defect": "Ga60 Zn12 O102", "side_Å": 12.78, "film's_density_g/cm³": 5.2}, "charge": "0", "metals_about_the_vacant_site_in_the_perfect_film": "Ga3", "atoms_within_4_Å_of_the_defect_or_described_below,_by_their_numbers_in_this_cell,_xyz_in_Å": "the vacant site: 0.00 0.00 0.00; Ga 46: 1.10 0.99 0.13; Ga 53: -1.29 0.86 0.22; O 132: -2.20 -0.78 0.52; O 120: 2.54 -0.01 -0.43; O 115: 1.36 1.00 2.07; Ga 37: -1.19 -2.35 0.84; O 78: -1.37 1.54 2.05; O 98: -0.47 -1.41 2.50; Ga 59: -0.21 0.37 3.04; O 127: 1.61 2.50 -0.91; O 129: -2.57 1.78 -0.73; O 172: -1.23 -3.00 -1.07; Ga 11: 2.94 0.64 -2.08; O 163: 0.21 -3.57 0.83; O 103: 1.56 1.11 -3.24; Zn 63: -3.66 0.10 -1.18; Ga 6: 2.61 -0.24 2.85; O 107: -2.82 -0.95 -2.60; O 87: 3.13 -1.59 1.85", "about_this_form": ["The perfect film here is a lower form of the cell, to which the search for this defect led."], "O": "atom 115", "is": "the most changed O within 4 Å", "neighbours_(and_how_many_O_each_metal_has)": "Ga at 1.93 Å (4 O), Ga at 1.95 Å (5 O), Ga at 1.95 Å (3 O), Zn at 2.37 Å (6 O)", "from_the_defect_Å": 2.67, "in_the_perfect_film": "Ga at 1.83 Å (4 O), Ga at 1.84 Å (5 O), Zn at 2.03 Å (5 O)", "moved_from_there_Å": 0.34, "initial-state_shift_in_r²SCAN_eV": 0.41, "of_which_the_change_from_the_perfect_film_eV": 0.5, "absorption_in_the_perfect_film": {"cross-section_in_Mb_at_every_0.5_eV_from_528_eV": {"r²SCAN, whole hole": "0.00 0.00 0.00 0.00 0.00 0.00 0.00 0.02 0.07 0.18 0.40 0.81 1.22 1.19 0.91 0.76 0.76 0.86 0.87 0.72 0.60 0.61 0.71 0.86 0.95 0.85 0.66 0.54 0.46 0.39 0.31 0.27 0.24 0.25 0.28 0.30 0.31 0.31 0.33 0.35 0.35", "r²SCAN, half a hole": "0.00 0.00 0.00 0.00 0.00 0.00 0.01 0.03 0.09 0.17 0.31 0.58 0.89 1.02 0.98 0.84 0.87 1.06 1.06 0.85 0.72 0.73 0.80 0.95 1.14 1.12 0.98 0.82 0.66 0.52 0.42 0.34 0.31 0.33 0.35 0.36 0.33 0.35 0.38 0.40 0.40", "LAK, whole hole": "0.00 0.00 0.00 0.00 0.00 0.00 0.00 0.03 0.08 0.20 0.43 0.84 1.18 1.10 0.87 0.75 0.74 0.85 0.86 0.69 0.57 0.58 0.68 0.82 0.93 0.82 0.62 0.51 0.44 0.38 0.31 0.27 0.25 0.25 0.27 0.30 0.30 0.29 0.31 0.34 0.35"}, "peaks_in_eV_(and_Mb)": {"r²SCAN, whole hole": "534.2 (1.27), 536.8 (0.89), 540.0 (0.95)", "r²SCAN, half a hole": "534.6 (1.03), 536.7 (1.10), 540.2 (1.16)", "LAK, whole hole": "534.1 (1.20), 536.8 (0.88), 540.0 (0.93)"}, "edge_eV": {"r²SCAN, whole hole": 532.7, "r²SCAN, half a hole": 532.81, "LAK, whole hole": 532.64}, "mean_energy_eV": {"r²SCAN, whole hole": 538.67, "r²SCAN, half a hole": 539.12, "LAK, whole hole": 538.65}}, "absorption_with_the_defect": {"cross-section_in_Mb_at_every_0.5_eV_from_528_eV": {"r²SCAN, whole hole": "0.00 0.00 0.00 0.00 0.00 0.00 0.00 0.01 0.04 0.12 0.31 0.74 1.21 1.31 1.17 0.88 0.68 0.74 0.85 0.89 0.86 0.75 0.75 0.84 0.86 0.74 0.61 0.57 0.52 0.41 0.32 0.29 0.30 0.30 0.29 0.26 0.25 0.25 0.25 0.28 0.32", "r²SCAN, half a hole": "0.00 0.00 0.00 0.00 0.00 0.00 0.00 0.03 0.07 0.14 0.31 0.61 0.93 1.17 1.23 1.00 0.78 0.80 0.90 1.02 1.04 0.96 0.96 1.09 1.13 0.92 0.81 0.81 0.72 0.53 0.43 0.43 0.43 0.39 0.35 0.31 0.29 0.27 0.29 0.34 0.38", "LAK, whole hole": "0.00 0.00 0.00 0.00 0.00 0.00 0.00 0.01 0.04 0.14 0.36 0.81 1.19 1.23 1.06 0.77 0.66 0.76 0.86 0.87 0.80 0.69 0.72 0.82 0.81 0.68 0.58 0.56 0.52 0.42 0.32 0.29 0.30 0.30 0.30 0.27 0.24 0.24 0.24 0.27 0.32"}, "peaks_in_eV_(and_Mb)": {"r²SCAN, whole hole": "534.3 (1.32), 537.6 (0.89), 539.8 (0.87)", "r²SCAN, half a hole": "534.8 (1.24), 537.8 (1.06), 539.8 (1.15)", "LAK, whole hole": "534.3 (1.25), 537.3 (0.87), 539.7 (0.83)"}, "edge_eV": {"r²SCAN, whole hole": 532.89, "r²SCAN, half a hole": 532.86, "LAK, whole hole": 532.81}, "mean_energy_eV": {"r²SCAN, whole hole": 538.57, "r²SCAN, half a hole": 538.98, "LAK, whole hole": 538.56}}, "change_from_the_perfect_film_eV": {"edge": {"r²SCAN, whole hole": 0.19, "r²SCAN, half a hole": 0.06, "LAK, whole hole": 0.17}, "mean energy": {"r²SCAN, whole hole": -0.11, "r²SCAN, half a hole": -0.14, "LAK, whole hole": -0.09}}, "run_times": ["r²SCAN ground state, with core levels and field gradients, in VASP, 2 runs (173 to 174 atoms): 418 to 628 s each on 16 vCPUs (AMD EPYC, Intel Xeon).", "r²SCAN single point with a core hole, and its absorption at that density, in VASP, 2 runs (173 to 174 atoms): 1,767 to 2,140 s each on 16 vCPUs (Intel Xeon).", "r²SCAN single point with half a core hole, and its absorption at that density, in VASP, 2 runs (173 to 174 atoms): 1,662 to 1,914 s each on 16 vCPUs (AMD EPYC, Intel Xeon).", "LAK single point with a core hole, and its absorption at that density, in VASP, 2 runs (173 to 174 atoms): 1,831 to 3,535 s each on 16 vCPUs (AMD EPYC).", "LAK ground state, with core levels and field gradients, in VASP, 2 runs (173 to 174 atoms): 653 to 898 s each on 16 vCPUs (AMD EPYC, Intel Xeon)."]}